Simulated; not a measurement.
{"material": "amorphous Hf₅₁Al₂₀Y₁₅La₁₄ oxide", "nominal_atomic_percent": {"Al": 7.26, "Hf": 18.51, "La": 5.08, "O": 63.7, "Y": 5.44}, "how_its_cells_were_made": "The learned potential PET-MAD-S 1.6 cooled 6 melts of about 101 atoms (starting temperature 4100 to 4500 K) at 90 to 99 K/ps, with its pressure corrected to DFT's, to 45% of their starting temperature, and then to 300 K in a few ps. VASP, in r²SCAN+rVV10 without spin, then relaxed each glass's atoms and volume at 0 K. Springs kept the hot anions from pairing. So fast a quench leaves more disorder than a real glass has, and the composition may really crystallise or unmix.", "cells": 6, "density": {"method": "The volume that VASP's r²SCAN+rVV10 gave after the learned potential's quench.", "known_error": "It was 4% from the measured density (root mean square) in 45 oxide glasses and dense films.", "g_per_cm3": 7.3}, "thermal_conductivity": {"method": "Calculated by the harmonic theory of Allen and Feldman, in r²SCAN+rVV10 without spin, by our plane-wave PAW DFT code. That relaxed each cell's atoms again at its volume, to 0.003 eV/Å, and found its force constants by perturbation theory, at 500 eV and Γ. They were interpolated to 4×4×4 wavevectors, with the long-ranged forces of the Born charges. A mode's diffusivity sums its couplings to the others by the heat flux, and we gave that sum's delta function a Gaussian's standard deviation of 1.1 meV, which is four spacings of the lower half of the modes. The modes have Bose–Einstein statistics, and the structure is frozen at every temperature. Anharmonicity, the long free paths of sound waves, any electrons' heat and a film's interfaces are left out.", "known_error": "It usually reads low, and it failed its check on films. For about 55 bulk oxide glasses at room temperature, it gave a median 0.8 of the measured value, and 0.65 to 1.1 for eight in ten. About a quarter of those were measured as diffusivities, which we multiplied by our own heat capacities. For 19 oxide and nitride films the median was 0.8 too, but that range was 0.5 to 1.6, and it predicted the changes between one laboratory's films no better than assuming none. In–Zn and In–Ga–Zn oxides read 0.45 to 0.75, and no oxide of Hf or Zr could be checked. Other temperatures are nearly unchecked, and the cold values can be much lower still, as Si₃N₄'s was at 100 K.", "numerical_tests": "In tests on three to fourteen oxide cells each, other k-points, a higher cutoff or HSE06 moved the value at 300 K by under 2%. Twice the atoms moved Al₂O₃'s by 2%, and SiO₂'s by −1 ± 8%. VASP's force constants, with our own sum, agreed within 3% in two cells.", "at_300_k_w_per_m_k": 0.792, "its_standard_error_over_the_cells": 0.02, "by_cell_at_300_k_w_per_m_k": {"1": 0.746, "2": 0.741, "3": 0.793, "4": 0.815, "5": 0.844, "6": 0.811}, "thermal_diffusivity_at_300_k_mm2_per_s": 0.328, "by_temperature_w_per_m_k": {"100 K": 0.388, "150 K": 0.538, "200 K": 0.651, "250 K": 0.733, "300 K": 0.792, "400 K": 0.865, "500 K": 0.906, "600 K": 0.931}}, "minimum_thermal_conductivity": {"method": "Cahill and Pohl's formula, for comparison, with the speeds of sound from Voigt's averages of VASP's r²SCAN+rVV10 elastic constants. For those a learned potential proposed how the ions follow a strain.", "known_error": "For about 75 oxides and nitrides, the value at 300 K was a median 1.0 times the measured one, and 0.7 to 1.6 for eight in ten. Such cells' Young's moduli average about a fifth under the measured ones, so the speeds are probably a tenth low.", "longitudinal_and_transverse_speeds_km_per_s": [4.97, 2.63], "at_300_k_w_per_m_k": 0.92, "at_high_temperature_w_per_m_k": 1.0}, "thermodynamics": {"method": "Our harmonic sums over the same r²SCAN+rVV10 modes of our DFT code, at constant volume.", "known_error": "They weren't checked against measurements. They leave out anharmonicity, expansion, the glass transition and the configurational entropy.", "heat_capacity_j_per_g_k": {"100 K": 0.139, "150 K": 0.207, "200 K": 0.261, "250 K": 0.301, "300 K": 0.33, "400 K": 0.368, "500 K": 0.39, "600 K": 0.403}, "vibrational_entropy_at_300_k_j_per_k_and_mole_of_atoms": 20.1, "zero_point_energy_mev_per_atom": 68.1}, "vibrations": {"method": "Our sums over the same harmonic r²SCAN+rVV10 modes and Allen–Feldman diffusivities of our DFT code, with the cells pooled. A participation ratio is 1 where all atoms share a mode's energy equally.", "known_error": "They weren't checked against measurements. In four cells of various glasses, VASP's wavenumbers agreed within about 5 cm⁻¹ (root mean square). So small a cell describes the lowest band poorly, and overstates a localised mode's participation ratio.", "columns": ["per cent of the modes", "their mean diffusivity in mm²/s", "per cent of the conductivity at 300 K", "their mean participation ratio at Γ", "per cent of the infrared intensity at Γ, by the Born charges of every cell"], "by_wavenumber_per_cm": {"0 to 50": [1.7, 0.798, 5.6, 0.13, 0.2], "50 to 100": [8.2, 0.465, 15.1, 0.21, 0.9], "100 to 150": [9.9, 0.371, 14.4, 0.26, 2.2], "150 to 200": [8.8, 0.323, 10.9, 0.33, 4.6], "200 to 250": [8.3, 0.275, 8.3, 0.38, 7.0], "250 to 300": [7.6, 0.286, 7.6, 0.37, 10.5], "300 to 350": [7.1, 0.293, 6.9, 0.36, 11.0], "350 to 400": [6.8, 0.306, 6.5, 0.35, 12.6], "400 to 450": [6.7, 0.309, 6.0, 0.34, 11.1], "450 to 500": [6.4, 0.292, 5.0, 0.32, 9.1], "500 to 550": [6.1, 0.272, 4.1, 0.29, 8.3], "550 to 600": [5.3, 0.276, 3.2, 0.28, 6.1], "600 to 650": [4.3, 0.289, 2.5, 0.27, 4.7], "650 to 700": [3.7, 0.278, 1.9, 0.24, 3.5], "700 to 750": [3.7, 0.208, 1.2, 0.21, 2.7], "750 to 800": [2.6, 0.155, 0.6, 0.14, 2.1], "800 to 850": [1.7, 0.131, 0.3, 0.09, 1.9], "850 to 900": [0.8, 0.082, 0.1, 0.06, 1.0], "900 to 950": [0.2, 0.039, 0.0, 0.03, 0.4]}}, "dielectric_response": {"method": "Perturbation theory in r²SCAN+rVV10 by our DFT code, on a shifted 2×2×2 mesh, with the ions' part from the harmonic modes at Γ. One soft mode can dominate that part in a cell, so these are medians over every cell.", "known_error": "These weren't themselves checked against measurements. In 356 oxide cells both constants were a median 2% above those of a method in VASP, whose static constant erred by about 25% against measured oxides. That one was 1.6 to 1.8 times too high for five of nine films with much La or Zr, and only 0.4 to 0.6 of the four highest measured constants, those of Nb₂O₅, SrTa₂O₆, LaLuO₃ and a bismuth borate.", "electronic_dielectric_constant": 3.95, "static_dielectric_constant": 18.4, "mean_born_charges_e": {"Al": 2.88, "Hf": 4.78, "La": 4.21, "O": -2.38, "Y": 3.84}}, "run_times": ["r²SCAN+rVV10 relaxation, perturbation theory with a field and Allen–Feldman sums in our DFT code, 6 runs (99 to 102 atoms): 478 to 988 s each on 16 vCPUs (AMD EPYC, Intel Xeon)."]}